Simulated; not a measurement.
{"formula": "DyVO4", "space_group": "I4_1/amd", "property": "the elastic constants, and the bulk, shear and Young's moduli, in a hybrid", "method": {"name": "small strains in a hybrid, starting from the crystal as relaxed in PBE0", "program": "dft", "run_in": "PBE0", "as_run": ["The DFT code strained the relaxed crystal in PBE0. Its stresses are corrected for a coarse k-mesh by runs of r²SCAN."], "in_general": "The crystal is strained slightly along each independent direction, in the hybrid that relaxed it and its own magnetic order. Each cell's atoms are relaxed on a coarse k-mesh, and r²SCAN's change of stress on a fine one corrects for that, except in a magnetic or correlated insulator, or where a strain nearly closes r²SCAN's gap. The moduli are Hill's means at 0 K. The DFT code relaxes the crystal and each strained cell's atoms, and gives the stresses. Our own scripts combine them and fit the constants.", "caveats": ["Our PAW files hold the 4f electrons of Dy in the core, as those of a trivalent ion, so its 4f moments and levels are left out unless a method treats that shell by name."]}, "notes": ["The DFT code strained the relaxed crystal in PBE0. Its stresses are corrected for a coarse k-mesh by runs of r²SCAN."], "caution": "Some of these results are doubtful; see the notes after them.", "structure": {"origin_choice": 2, "cell": {"a": 7.125, "c": 6.254}, "sites": [["Dy", "4a", 0, 0.75, 0.125], ["V", "4b", 0, 0.25, 0.375], ["O", "16h", 0, 0.0671, 0.2018]], "relaxed_in": "PBE0", "starting_structure": "a measured one from the Crystallography Open Database"}, "values": {"bulk_modulus_in_GPa": 141, "shear_modulus_in_GPa": 55, "Young's_modulus_in_GPa": 146}, "notes_on_the_results": {"notes": ["Elastic constants in GPa (atoms relaxed under strains of about 1%, x along a and y in the plane of a and b): C₁₁ = 254, C₁₂ = 47.5, C₁₃ = 89.7, C₃₃ = 334, C₄₄ = 50.6, C₆₆ = 19.1.", "A polycrystal, by Hill's mean: bulk modulus 141 GPa, shear modulus 54.9 GPa, Young's modulus 146 GPa, Poisson's ratio 0.33. The crystal is so anisotropic that the mean is only a rough guide, since Reuss's and Voigt's bounds put the shear modulus between 44.7 and 65.1 GPa.", "Held at the hybrid's lattice and not its own, and with its atoms relaxed, r²SCAN gives a bulk modulus of 146 GPa and a shear modulus of 55.0 GPa."]}, "run_times": {"this_calculation": ["r²SCAN relaxation in a fixed cell for the elastic constants, 2 runs (12 atoms, 5×5×5 k-mesh, 4 steps): 17 to 32 s each on 4 vCPUs.", "r²SCAN relaxation in a fixed cell for the elastic constants, 3 runs (12 atoms, 5×5×5 k-mesh): from 6 s (4 steps) to 32 s (6 steps) on 16 vCPUs, summing to 51 s.", "PBE0 relaxation in a fixed cell for the elastic constants, 4 runs (12 atoms, 3×3×3 k-mesh): from 31 s (4 steps) to 72 s (5 steps) on 16 vCPUs, summing to 3.6 min.", "r²SCAN single point for the elastic constants, 8 runs (12 atoms): from 4 s (3×3×3 k-mesh) to 15 s (5×5×5 k-mesh) on 4 vCPUs, summing to 65 s.", "Together these used 78 vCPU-minutes."]}}